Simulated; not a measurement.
{"formula": "Ag2GaAlO4", "space_group": "I-4", "property": "electronic permittivity and Born charges", "method": {"name": "HSE06 perturbation theory, with the ions held, on the structure from r²SCAN", "program": "dft", "known_error": "In our tests of HSE06 on 19 crystals without moments, the electronic permittivity was typically 2% from the measured one, and at worst 35% too low."}, "notes": ["The indices and the reflectance, at normal incidence, hold well below the gap and above the vibrations, and the polarisability is by Clausius and Mossotti's relation. A single permittivity is a mean over directions, and the single index and the reflectance follow from the mean electronic permittivity. The principal indices are listed lowest first, and the birefringence is their spread.", "Tensors have x along a and y in the plane of a and b, and a Born tensor is that of the atom at its site's listed position, with a row for each direction of the field. An element's sites are numbered in the structure's order.", "The structure's stability wasn't tested in HSE06.", "The remaining notes are on the crystal's structure and ground state.", "r²SCAN puts Cu's and Ag's filled d levels too high, so such a compound's gap is typically 0.8 to 1.5 eV too narrow, and can close."], "caution": "Some of these results are doubtful; see the notes after them.", "structure": {"cell": {"a": 5.042, "c": 8.234}, "sites": [["Ag", "2a", 0, 0, 0], ["Ag", "2c", 0, 0.5, 0.25], ["Ga", "2b", 0, 0, 0.5], ["Al", "2d", 0, 0.5, 0.75], ["O", "8g", 0.1529, 0.2563, 0.6285]], "relaxed_in": "r²SCAN", "starting_structure": "a calculated one from the Alexandria database"}, "values": {"electronic_permittivity": 3.75, "refractive_index": 1.94, "principal_refractive_indices": [1.915, 1.945, 1.945], "birefringence": 0.03, "reflectance_below_the_gap": 0.102, "electronic_polarisability_Å3_per_formula_unit": 11.9, "electronic_permittivity_tensor": [[3.78, 0, 0], [0, 3.78, 0], [0, 0, 3.67]], "born_charges_e": [{"site": "Ag1", "mean": 1.31, "tensor": [[1.42, -0.03, 0], [0.03, 1.42, 0], [0, 0, 1.09]]}, {"site": "Ag2", "mean": 1.31, "tensor": [[1.4, -0.03, 0], [0.03, 1.4, 0], [0, 0, 1.11]]}, {"site": "Ga", "mean": 2.86, "tensor": [[2.86, 0.15, 0], [-0.15, 2.86, 0], [0, 0, 2.85]]}, {"site": "Al", "mean": 2.68, "tensor": [[2.68, 0.04, 0], [-0.04, 2.68, 0], [0, 0, 2.68]]}, {"site": "O", "mean": -2.04, "tensor": [[-1.97, -0.05, -0.01], [0.01, -2.22, -0.33], [0, -0.28, -1.93]]}]}, "ground_state": {"method": "r²SCAN", "program": "dft", "energy_above_hull_meV_per_atom": 90, "magnetic_order": "none"}, "notes_on_the_results": {"notes": ["Where the gap without exact exchange is narrow or closed, as it is here, HSE06's electronic permittivity can be far off."]}, "run_times": {"this_property": ["HSE06 single point (8 atoms, 75 k-points): 15 s on 16 vCPUs (AMD EPYC).", "HSE06 DFPT permittivity and Born charges with their ground state (8 atoms, 75 k-points, further k-points of its own for the field's response): 50 s on 16 vCPUs (AMD EPYC).", "Together these used 17 vCPU-minutes."]}}